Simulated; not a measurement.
{"formula": "Pt6Cu2Al", "space_group": "P4_2/mnm", "property": "Bader charges", "method": {"name": "r²SCAN, with Bader's analysis of the density", "program": "our DFT code", "known_error": "In our tests on over 100 crystals, our DFT code's and VASP's mean charges of an element differed by 0.01 e in the median, and by about 0.3 e at most, in perchlorates, where our DFT code's match a calculation with all the electrons."}, "notes": ["Sites are numbered by element in the order of the structure's list, and are given only where an element's atoms differ by 0.05 e or more.", "A Bader charge is not an oxidation state: in a salt it's usually smaller, and in an alloy it also counts how the atoms share the space.", "Our own script averages the atoms' charges, and gives any maximum of the density on a bond between two like atoms of a non-metal or metalloid to those atoms.", "Electrons between the atoms, as in an electride, count as an atom's unless the density has a maximum there.", "The values leave out spin–orbit coupling."], "values": {"mean_charges_e": {"Pt": -0.51, "Cu": 0.41, "Al": 2.25}, "charges_of_unlike_sites_e": {"Pt1": -0.69, "Pt2": -0.42}, "mean_basin_volumes_Å3": {"Pt": 17.2, "Cu": 10.0, "Al": 4.5}}, "structure": {"cell": {"a": 8.073, "c": 3.921}, "sites": [["Pt", "4f", 0.3549, 0.3549, 0], ["Pt", "8i", 0.0103, 0.3245, 0], ["Cu", "4g", 0.3182, 0.6818, 0], ["Al", "2a", 0, 0, 0]], "relaxed_in": "r²SCAN", "starting_structure": "a calculated one from the Alexandria database"}, "ground_state": {"method": "r²SCAN", "program": "our DFT code", "energy_above_hull_meV_per_atom": 3, "magnetic_order": "none"}, "run_times": {"this_property": ["Our DFT code, r²SCAN single point with Bader charges (18 atoms, 350 k-points): 69 s on 4 vCPUs (Intel Xeon)."]}}